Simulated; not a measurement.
{"formula": "Ba2TaO5", "space_group": "Pnma", "property": "surface energy and band edges", "of": {"face": "(1 0 1)", "terminations": ["half a plane of O, with 2 O at 0.65 Å beneath it as cut", "half a plane of O, with Ba at 0.19 Å beneath it as cut"]}, "method": {"name": "r²SCAN on a slab", "program": "dft"}, "notes": ["The cut leaves half of one plane on each side, and a face that ends in a whole plane can have very different values.", "The cut breaks 19.8 Ba–O (2.64 to 3.03 Å) and 1.2 Ta–O (1.87 Å) bonds per nm², for the two new faces together.", "The slab's two sides differ, so its energy and stress are their means, and any pair of numbers is in the order of the terminations.", "The slab is bare and stoichiometric. A learned potential (PET-OMat) chose its cut.", "The values leave out spin–orbit coupling.", "The remaining notes are on the crystal's structure and ground state.", "Where the moments lie on non-metals, the gap in r²SCAN can be far narrower than a hybrid functional's.", "r²SCAN can choose the wrong magnetic order, or give one to a crystal that really has none."], "caution": "Some of these results are doubtful; see the notes after them.", "structure": {"cell": {"a": 7.632, "b": 5.863, "c": 11.457}, "sites": [["Ba", "4c", 0.0205, 0.25, 0.2165], ["Ba", "4c", 0.3346, 0.25, 0.9158], ["Ta", "4c", 0.3034, 0.25, 0.5623], ["O", "4a", 0, 0, 0], ["O", "4c", 0.2248, 0.25, 0.402], ["O", "4c", 0.4955, 0.25, 0.6763], ["O", "8d", 0.1685, 0.0059, 0.6171]], "relaxed_in": "r²SCAN", "starting_structure": "a calculated one from the Alexandria database", "slab": {"atoms": 96, "thickness_A": 19.1, "surface_cell": {"a": 5.86, "b": 13.77, "gamma": 90.0}}}, "values": {"mean_surface_energy_J_per_m2": null, "ionisation_energy_eV": null, "electron_affinity_eV": null}, "ground_state": {"method": "r²SCAN", "program": "dft", "energy_above_hull_meV_per_atom": 86, "magnetic_order": "ferromagnetic", "kind_of_order_is_decided_in_this_method": false}, "notes_on_the_results": {"notes": ["As cut, the slab has an electric field inside, from a polar cut or from charge that passes between its sides, and it wasn't relaxed. Another termination of this face needn't have one. Such a field tilts a slab's levels, and makes its energy depend on its thickness. So its figures are unreliable, and none is given as a value.", "The remaining notes are on the crystal's structure and ground state.", "The magnetic order is undecided, since the lowest states are too close to rank with confidence."], "on_the_method": {"known_error": "None applies, since it gives no value."}}, "run_times": {"this_property": ["The learned potential PET-OMat, first guess at the structure, which DFT may not use (32 atoms): 11 s on 4 vCPUs (AMD EPYC).", "The learned potential PET-OMat, screening and relaxations of candidate slabs, 4 runs: from 2.1 min (at most 96 atoms, 1 face) to 16 min (at most 96 atoms, 11 faces) on 16 vCPUs (AMD EPYC), summing to 32 min.", "r²SCAN relaxation in a fixed cell, 6 runs (spin-polarised, cell with vacuum): from 31 s (32 atoms, 9 k-points, 7 steps) to 2.7 min (96 atoms, 8 k-points, 7 steps) on 16 vCPUs (AMD EPYC), summing to 10 min.", "r²SCAN single point, 15 runs (spin-polarised): from 16 s (32 atoms, 36 k-points) to 23 min (96 atoms, 40 k-points, cell with vacuum) on 16 vCPUs (AMD EPYC), summing to 39 min.", "r²SCAN single point (32 atoms, 6 k-points, spin-polarised, cell with vacuum): 61 s on 4 vCPUs (AMD EPYC).", "r²SCAN single point with band energies, 3 runs (spin-polarised, cell with vacuum): from 2.8 min (64 atoms, 12 k-points, bands at 22 k-points) to 6.4 min (96 atoms, 15 k-points, bands at 18 k-points) on 16 vCPUs (AMD EPYC), summing to 13 min.", "r²SCAN single point with band energies (32 atoms, 18 k-points, bands at 1 k-point, spin-polarised): 31 s on 4 vCPUs (AMD EPYC).", "HSE06 single point with band energies (32 atoms, 18 k-points, bands at 5 k-points, spin-polarised): 48 s on 16 vCPUs (AMD EPYC).", "HSE06 single point, 3 runs (6 k-points, spin-polarised, cell with vacuum): from 2.1 min (32 atoms) to 7.7 min (64 atoms) on 16 vCPUs (AMD EPYC), summing to 16 min.", "Together these used 30 vCPU-hours.", "These runs were for 4 cuts of its faces together."]}}